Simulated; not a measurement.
{"formula": "Zr5Sn3Se", "space_group": "P6_3/mcm", "property": "Mössbauer parameters", "of": {"nucleus": "119Sn"}, "method": {"name": "r²SCAN", "program": "dft", "known_error": "In our tests its isomer shifts missed 27 measured ones by 0.12 mm/s on average, and its splittings were typically a quarter off, and too large for tin(II)."}, "notes": ["The parameters are for atoms at rest. Velocities are for the γ ray of 23.87 keV. The splitting has the sign of eQVzz, for the excited level's tabulated quadrupole moment Q of −132 mb (Stone, IAEA, INDC(NDS)-0833, 2021).", "The isomer shift is against CaSnO₃ or SnO₂, from the density at the nucleus by a straight line that is fitted to the measured shifts of 27 sites. How well it ranks similar crystals hasn't been tested.", "Spin–orbit coupling is left out, which can move the gradients at and beside Sn. In our tests it moved some heavy elements' by next to nothing, and Bi's in Bi₂Se₃ by over half."], "values": {"sites": {"Sn": {"isomer_shift_mm_per_s": 1.69, "quadrupole_splitting_mm_per_s": -1.04, "Vzz_1e21_V_per_m2": 12.1, "asymmetry": 0.52, "Vzz_axis": "along c"}}}, "structure": {"cell": {"a": 8.62, "c": 6.056}, "sites": [["Zr", "4d", "1/3", "2/3", 0], ["Zr", "6g", 0.2626, 0, 0.25], ["Sn", "6g", 0.6038, 0, 0.25], ["Se", "2b", 0, 0, 0]], "relaxed_in": "r²SCAN", "starting_structure": "a calculated one from the Materials Project"}, "ground_state": {"method": "r²SCAN", "program": "dft", "energy_above_hull_meV_per_atom": 0, "magnetic_order": "none"}, "notes_on_the_results": {"notes": ["By Löwdin's projections, Sn's valence shell holds 1.34 s and 3.14 p electrons, of which the p orbital along the axis of Vzz holds 0.98 electrons, and the two across it 1.08 each on average. These counts move charge from anions to cations, so they compare only between sites with like neighbours, and to about 0.03 electron. In our tests an imbalance of under 0.2 electron followed the gradient poorly. In a few test crystals an s electron was worth about +3.6 mm/s of shift, and a p electron −0.4."]}, "run_times": {"this_property": ["r²SCAN single point with electric field gradients (18 atoms, 704 k-points): 17 s on 16 vCPUs (AMD EPYC).", "r²SCAN single point with electric field gradients (18 atoms, 288 k-points): 32 s on 4 vCPUs (AMD EPYC).", "r²SCAN single point (18 atoms, 288 k-points): 53 s on 4 vCPUs (AMD EPYC).", "Together these used 10 vCPU-minutes."]}}